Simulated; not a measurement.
{"formula": "La2Si4CN6", "space_group": "Pnma", "property": "band gap under pressure", "method": {"name": "r²SCAN, from cells of slightly less and more volume with the shape and atoms relaxed, at 0 K", "program": "dft", "known_error": "In our tests of r²SCAN on nine mostly stiff crystals without moments, the gap's dE/d ln V was on average 1.0 eV from the measured one and its dE/dP 7 meV per GPa, though a soft crystal's error per GPa can be many times that."}, "notes": ["The remaining notes are on the crystal's structure and ground state.", "The gap in r²SCAN is typically 20 to 30% too narrow, by our tests."], "caution": "Some of these results are doubtful; see the notes after them.", "structure": {"cell": {"a": 10.179, "b": 6.014, "c": 10.551}, "sites": [["La", "4c", 0.05, 0.25, 0.1047], ["La", "4c", 0.4089, 0.25, 0.0612], ["Si", "4c", 0.0172, 0.25, 0.7399], ["Si", "4c", 0.2972, 0.25, 0.5758], ["Si", "8d", 0.2275, 0.0037, 0.3305], ["C", "4c", 0.2047, 0.25, 0.7369], ["N", "4c", 0.2693, 0.25, 0.2545], ["N", "4c", 0.4648, 0.25, 0.6069], ["N", "8d", 0.0548, 0.5206, 0.3335], ["N", "8d", 0.2225, 0.51, 0.9871]], "relaxed_in": "r²SCAN", "starting_structure": "a calculated one from the Materials Project"}, "values": {"gap_slope_with_pressure_meV_per_GPa": -0.3, "gap_slope_with_log_volume_eV": 0.05, "least_direct_gap_slope_with_log_volume_eV": 0.05, "hydrostatic_bulk_modulus_GPa": 163}, "ground_state": {"method": "r²SCAN", "program": "dft", "energy_above_hull_meV_per_atom": 0, "band_gap_eV": 2.74, "magnetic_order": "none"}, "notes_on_the_results": {"notes": ["With 2% less and more volume (steps of 0.02 in ln V), and the shape and atoms relaxed, the pressure changes by +3.41 and −3.12 GPa, which is a bulk modulus of 163 GPa. Each 1% of volume changes a by 0.40%, b by 0.36% and c by 0.24%.", "The r²SCAN gap changes by −2 meV when squeezed and by 0 meV when stretched, so dE/d ln V is 0.05 eV and dE/dP is −0.3 meV per GPa. The two sides differ, so that slope is rough.", "The gap stays direct, so the least direct gap has nearly the same slope.", "Its elastic constants didn't settle whether the structure is mechanically stable, and these results are for it with its symmetry kept.", "A slope of under 1 eV in the volume is within the method's error, so even its sign is unsure."]}, "run_times": {"this_property": ["r²SCAN relaxation in a fixed cell, 6 runs (52 atoms, 60 k-points): from 29 s (3 steps) to 52 s (5 steps) on 16 vCPUs (AMD EPYC), summing to 4.0 min.", "r²SCAN single point with band energies, 3 runs (52 atoms, 16 k-points, bands at 68 k-points): 43 to 46 s each on 16 vCPUs (AMD EPYC), summing to 2.2 min.", "Together these used 99 vCPU-minutes."]}}